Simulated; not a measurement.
{"formula": "Mn5Ti(PO4)6", "space_group": "P1", "property": "relaxed structure and formation energy", "method": {"name": "r²SCAN+U (U = 1.7 eV on Mn and 1.4 eV on Ti)", "program": "dft", "known_error": "On oxides and halides with a U in our tests, it missed measured formation enthalpies by 0.03 eV per atom and volumes by 1% on average. Its competing phases and elements may have used any of our builds. Put on one zero, their energies agreed within 0.13 meV per atom in nine of ten, but about one magnetic run in fifty ended in another state."}, "notes": ["A learned potential took the relaxation's first steps, and DFT finished it. No distortion of lower symmetry was looked for, except any that an order of spins or orbitals brings, so the crystal may be unstable against one.", "The hull is built from a list of measured and predicted phases of these elements, in the same method. Most of those were relaxed by a learned potential and then loosely by DFT, which in a few left the potential's cell as it was.", "The energies of the metals with a U, and of O₂, F₂ and Cl₂, each have a shift that is fitted to measured formation enthalpies.", "A label such as Mn1 counts that element's sites, in the structure's order.", "The formation energy is relative to Mn's fitted energy, Ti's fitted energy, black P (measured enthalpies usually start from red P or else from white P, which lies higher) and O₂'s fitted energy.", "In our tests on oxides of divalent Mn or Ni, the gap in r²SCAN with a U was mostly too narrow, by up to 1.8 eV.", "r²SCAN+U can choose the wrong magnetic order, or give one to a crystal that really has none.", "With a U, an order of the d orbitals can distort a crystal far more than it really does."], "caution": "Some of these results are doubtful; see the notes after them.", "structure": {"cell": {"a": 8.373, "b": 8.446, "c": 8.545, "alpha": 119.58, "beta": 118.69, "gamma": 90}, "sites": [["Mn", "1a", 0, 0, 0], ["Mn", "1a", 0.0652, 0.3504, 0.7041], ["Mn", "1a", 0.4298, 0.1433, 0.2924], ["Mn", "1a", 0.4994, 0.4967, 0.994], ["Mn", "1a", 0.5687, 0.8532, 0.7124], ["Ti", "1a", 0.9336, 0.6379, 0.2864], ["P", "1a", 0.241, 0.7403, 0.78], ["P", "1a", 0.2524, 0.0391, 0.5031], ["P", "1a", 0.267, 0.4626, 0.2202], ["P", "1a", 0.7413, 0.2386, 0.1962], ["P", "1a", 0.7455, 0.9572, 0.4983], ["P", "1a", 0.7487, 0.5419, 0.7929], ["O", "1a", 0.0711, 0.667, 0.5518], ["O", "1a", 0.0732, 0.8801, 0.3917], ["O", "1a", 0.0784, 0.5039, 0.1877], ["O", "1a", 0.2073, 0.8984, 0.9403], ["O", "1a", 0.2361, 0.0475, 0.32], ["O", "1a", 0.2424, 0.268, 0.1962], ["O", "1a", 0.2584, 0.5739, 0.811], ["O", "1a", 0.2614, 0.2327, 0.6757], ["O", "1a", 0.2918, 0.4455, 0.0486], ["O", "1a", 0.4306, 0.8069, 0.8115], ["O", "1a", 0.4346, 0.0013, 0.6258], ["O", "1a", 0.4389, 0.6224, 0.4413], ["O", "1a", 0.5571, 0.1875, 0.1779], ["O", "1a", 0.5636, 0.9874, 0.3662], ["O", "1a", 0.5684, 0.3861, 0.5947], ["O", "1a", 0.7346, 0.4059, 0.1647], ["O", "1a", 0.7429, 0.7611, 0.3341], ["O", "1a", 0.7478, 0.577, 0.9894], ["O", "1a", 0.7499, 0.0717, 0.007], ["O", "1a", 0.7535, 0.94, 0.6754], ["O", "1a", 0.76, 0.7385, 0.8157], ["O", "1a", 0.9229, 0.2851, 0.3974], ["O", "1a", 0.9279, 0.1181, 0.6262], ["O", "1a", 0.9342, 0.5078, 0.813]], "relaxed_in": "r²SCAN+U (U = 1.7 eV on Mn and 1.4 eV on Ti)", "before_relaxation": {"source": "a calculated one from the Materials Project", "space_group": "R3", "cell": {"a": 8.623, "c": 21.188}, "sites": [["Mn", "3a", 0, 0, 0], ["Mn", "3a", 0, 0, 0.1436], ["Mn", "3a", 0, 0, 0.2884], ["Mn", "3a", 0, 0, 0.4995], ["Mn", "3a", 0, 0, 0.6439], ["Ti", "3a", 0, 0, 0.7891], ["P", "9b", 0.0406, 0.3729, 0.5614], ["P", "9b", 0.0427, 0.6677, 0.0608], ["O", "9b", 0.0045, 0.8042, 0.3331], ["O", "9b", 0.02, 0.8359, 0.0661], ["O", "9b", 0.0208, 0.1834, 0.5649], ["O", "9b", 0.1377, 0.4638, 0.6221], ["O", "9b", 0.1408, 0.6731, 0.1216], ["O", "9b", 0.1465, 0.4776, 0.5021], ["O", "9b", 0.1692, 0.4796, 0.8873], ["O", "9b", 0.1685, 0.6855, 0.3912]]}}, "values": {"formation_energy_eV_per_atom": -2.423, "energy_above_hull_meV_per_atom": 37, "band_gap_eV": 0.72, "gap_is_direct": false, "least_direct_gap_eV": 0.84, "density_g_per_cm3": 3.38, "volume_Å3_per_atom": 12.17, "magnetic_order": "ferrimagnetic", "kind_of_order_is_decided_in_this_method": true, "net_moment_μB_per_formula_unit": 13.0, "dimensions_of_bonding": 3, "is_polar": true, "nearest_neighbours_Å": {"P–O": 1.49, "Mn–O": 1.86, "Ti–O": 1.86}, "neighbours": {"Mn1 and Mn4": "6 O at 2.10 to 2.34 Å", "Mn2": "6 O at 1.89 to 2.28 Å [MnO₆ octahedron, uneven bonds, angles 77 to 101°]", "Mn3": "6 O (5 at 1.88 to 2.03 and 1 at 2.30 Å) [MnO₆ octahedron, uneven bonds, angles 78 to 102°]", "Mn5": "6 O at 1.86 to 1.95 Å [MnO₆ octahedron, angles 80 to 97°]", "Ti": "6 O at 1.86 to 2.01 Å [TiO₆ octahedron, angles 80 to 96°]", "P1, P2, P3, P4, P5 and P6": "4 O at 1.49 to 1.57 Å", "O1, O2 and O3": "1 P at 1.53 to 1.54 Å and 1 Ti at 1.86 to 1.88 Å (P–O–Ti 153 to 158°)", "O4 and O9": "1 P at 1.52 Å and 2 Mn at 2.10 to 2.30 Å", "O5, O6, O7, O8, O19, O20 and O21": "1 P at 1.54 to 1.57 Å and 2 Mn (1 at 1.93 to 1.97 and 1 at 2.20 to 2.31 Å)", "O10, O11, O12, O13, O14, O15, O22, O23 and O24": "1 P at 1.49 to 1.53 Å and 1 Mn at 1.86 to 2.04 Å (P–O–Mn 150 to 157°)", "O16, O17 and O18": "1 P at 1.55 to 1.56 Å, 1 Ti at 2.00 to 2.01 Å and 1 Mn at 2.21 to 2.34 Å"}, "shortest_distances_of_other_pairs_Å": {"Mn–Mn": 3.01, "Mn–Ti": 3.04}, "lowest_mixture_of_other_formulas": [{"formula": "MnPO4", "space_group": "P2_1/c", "share_of_atoms": 0.632, "formation_energy_eV_per_atom": -2.34, "structure_is_by_analogy": true}, {"formula": "MnTi4(PO4)6", "space_group": "R-3", "share_of_atoms": 0.243, "formation_energy_eV_per_atom": -2.8, "structure_is_from": "the Materials Project"}, {"formula": "Mn2P2O7", "space_group": "C2/m", "share_of_atoms": 0.102, "formation_energy_eV_per_atom": -2.459}, {"formula": "Mn7O8(PO4)", "space_group": "I4_1/acd", "share_of_atoms": 0.023, "formation_energy_eV_per_atom": -2.173, "structure_is_by_analogy": true}], "energy_above_that_mixture_meV_per_atom": 37}, "notes_on_the_results": {"notes": ["The crystal's relaxation began in space group R3 with 36 atoms in the primitive cell, and didn't keep that symmetry.", "Through its 6 O, Mn1 shares faces with 2 Mn, and corners with 6 P. Through their 6 O, Mn2, Mn3 and Mn5 each share a face with 1 Mn, and corners with 6 P. Through its 6 O, Mn4 shares faces with 1 Mn and 1 Ti, and corners with 6 P. Through its 6 O, Ti shares a face with 1 Mn, and corners with 6 P. Through its 4 O, each P shares corners with 5 Mn and 1 Ti.", "No other structure of this formula was found to lie lower.", "Occupations of the d shells' natural orbitals, out of 1 for each spin, with U = 1.7 eV on Mn and 1.4 eV on Ti: Mn5, majority 0.99 × 3, 0.50, 0.47 and minority 0.28, 0.27, 0.14, 0.13, 0.10; Mn1, majority 1.00 × 2, 0.99 × 2, 0.98 and minority 0.08, 0.06, 0.02 × 3; Mn3, majority 0.99 × 4, 0.39 and minority 0.22, 0.14, 0.09, 0.07, 0.06; Mn2, majority 1.00, 0.99 × 2, 0.97, 0.40 and minority 0.22, 0.14, 0.08, 0.07, 0.06. Other sites are left out.", "The electrons with a U may settle in several states, and this is the lowest that a search found in this cell. The orbitals with a U have less symmetry than the starting structure, and the atoms were free to follow.", "The band gap is indirect, from the zone-boundary point k = (0.5, 0, 0) to the zone-boundary point k = (0, 0, 0.5). Both edges of the gap belong to the majority spin. The least direct gap within one spin lies at the zone-boundary point k = (0, 0, 0.5). Here k is in the reciprocal axes of the conventional cell."]}, "run_times": {"relaxation_and_ground_state": ["The learned potential PET-OMat, first guess at the structure, which DFT may not use (36 atoms): 12 s on 4 vCPUs (Intel Xeon).", "r²SCAN+U single point (36 atoms, 3×3×3 k-mesh, spin-polarised): 31 s on 16 vCPUs (AMD EPYC).", "r²SCAN+U search for the lowest filling of the orbitals, 3 runs (36 atoms, spin-polarised, light settings): from 59 s (8 k-points) to 19 min (9 k-points) on 4 vCPUs (AMD EPYC), summing to 22 min.", "r²SCAN+U single point, 67 runs (spin-polarised): from 20 s (36 atoms, 3×3×3 k-mesh, light settings) to 4.8 min (72 atoms, 72 k-points) on 16 vCPUs, summing to 67 min.", "r²SCAN+U relaxation, 7 runs (spin-polarised): from 81 s (36 atoms, 3×3×3 k-mesh, 8 steps) to 4.5 min (36 atoms, 98 k-points, 9 steps) on 16 vCPUs (AMD EPYC), summing to 18 min.", "r²SCAN+U single point with band energies, 3 runs (36 atoms, 144 k-points, spin-polarised): from 2.0 min (bands at 15 k-points) to 5.2 min (bands at 228 k-points) on 16 vCPUs (AMD EPYC), summing to 9.8 min.", "Together these used 27 vCPU-hours."]}}